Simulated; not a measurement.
{"formula": "CuMnSnTe3", "space_group": "P2_1/m", "property": "band gap", "method": {"name": "HSE06, without phonons or spin–orbit coupling", "program": "dft", "known_error": "In our tests HSE06 left no gap in two magnets that are measured to have one of about 1 eV or more."}, "notes": ["The calculation keeps the crystal's symmetry, so it could miss a gap that needs orbitals or charges to order, or atoms to pair.", "The remaining notes are on the crystal's structure and ground state.", "r²SCAN+rVV10 can give a metal moments that are too large, or that the real one lacks, and can choose the wrong order."], "structure": {"cell": {"a": 8.454, "b": 4.199, "c": 9.282, "beta": 104.31}, "sites": [["Cu", "2e", 0.0751, 0.25, 0.0337], ["Mn", "2e", 0.6683, 0.25, 0.657], ["Sn", "2e", 0.1779, 0.25, 0.6941], ["Te", "2e", 0.1033, 0.25, 0.3596], ["Te", "2e", 0.5657, 0.25, 0.3495], ["Te", "2e", 0.7507, 0.25, 0.9659]], "relaxed_in": "r²SCAN+rVV10", "starting_structure": "a calculated one from the Alexandria database"}, "values": {"band_gap_eV": 0.0}, "ground_state": {"method": "r²SCAN+rVV10", "program": "dft", "energy_above_hull_meV_per_atom": 53, "band_gap_eV": 0.0, "band_gap_with_spin_orbit_eV": 0.0, "magnetic_order": "ferromagnetic"}, "notes_on_the_results": {"notes": ["Neither spin has a gap at the Fermi level in HSE06."]}, "run_times": {"this_property": ["HSE06 single point with band energies (12 atoms, 48 k-points, bands at 10 k-points, spin-polarised): 67 s on 16 vCPUs (AMD EPYC).", "HSE06 single point with band energies (12 atoms, 48 k-points, bands at 10 k-points, spin-polarised): 85 s on 32 vCPUs (Intel Xeon).", "PBEsol+U single point, 2 runs (12 atoms, 12 k-points, spin-polarised): 11 s each on 4 vCPUs (Intel Xeon).", "PBEsol+U search for the lowest filling of the orbitals (12 atoms, 12 k-points, spin-polarised, light settings): 19 s on 4 vCPUs (Intel Xeon).", "Together these used 66 vCPU-minutes."]}}